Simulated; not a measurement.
{"formula": "CaMnTeO6", "space_group": "P312", "property": "lattice thermal conductivity", "of": {"temperature_K": 300}, "method": {"name": "the phonons' Boltzmann equation with three-phonon, four-phonon and isotope scattering but none by spins, and wave-like tunnelling between branches, on forces from r²SCAN+U", "program": "The DFT code, phono3py 4.13 and FourPhonon 1.3, with our own scripts for the force constants", "known_error": "In our test of r²SCAN near 300 K on 44 crystals that are bonded in three dimensions, it lay typically 13% above single crystals' measured values and 50% above polycrystals', and one in ten was off by a factor of 2. None of those was a metal or a magnet, or held hydrogen."}, "notes": ["The conductivity is a mean over directions, for the perfect lattice as it is at 0 K, whether or not that survives to this temperature.", "The force constants were fitted to the forces in 40 randomly displaced supercells, with Born charges found by perturbation theory with PBEsol+U, on the crystal as relaxed in that, with a U of 3.9 eV on Mn.", "The strongest bonds set the cubic forces' share, which says little of a loosely held atom.", "The carriers' medians are weighted by the heat that each mode carries, and that of the free path needn't be the product of the other two. These medians follow whichever modes still carry the heat, so more scattering can raise them.", "The carriers' speed along a direction is only its part that way, and the figures that name no direction are of the mean.", "Branches are counted from the lowest at each wavevector.", "The phonons' mesh has 1,331 wavevectors, and a listed mode's share of the heat is that of all its equivalent wavevectors together. The modes nearest Γ also stand for the longer waves that the mesh misses, so their shares, and those of the lowest frequencies, depend on the mesh.", "Tunnelling between branches is in the conductivity, and is left out of the shares of the heat and of the medians.", "The grains' walls are taken to scatter every phonon. The values by axis within one grain include tunnelling.", "The crystal is taken as perfectly ordered, and any mixing of its elements on one kind of site, as in a solid solution, would usually lower the conductivity, and greatly if their masses differ widely.", "The heat capacity and the diffusivity too are the vibrations' alone.", "Wavevectors q are in the reciprocal axes of the conventional cell.", "The values leave out spin–orbit coupling.", "The remaining notes are on the crystal's structure and ground state.", "In our tests on oxides, the gap in r²SCAN with a U missed measured ones by 0.5 eV on average, and was about as often too wide as too narrow.", "r²SCAN+U can choose the wrong magnetic order, or give one to a crystal that really has none."], "values": {"conductivity_W_per_m_K": 13, "conductivity_by_axis_W_per_m_K": {"a": 17, "b": 17, "c": 6.1}, "isotopically_pure_conductivity_W_per_m_K": 14, "conductivity_in_100_nm_grains_W_per_m_K": 8.3, "conductivity_by_axis_within_one_100_nm_grain_W_per_m_K": {"a": 10, "b": 10, "c": 4.0}, "frequency_below_which_heat_is_carried_in_100_nm_grains_cm-1": {"50%": 106, "90%": 254}, "percent_of_heat_by_the_lowest_three_branches_in_100_nm_grains": 79, "lattice_thermal_diffusivity_mm2_per_s": 5.5, "isochoric_heat_capacity_MJ_per_m3_K": 2.4, "heat_carriers": {"median_free_path_nm": 43, "median_speed_km_per_s": 3.3, "median_lifetime_ps": 13, "percent_of_heat_capacity_that_carries_half_the_heat": 1.7}, "heat_carriers_along_the_best_direction": {"median_speed_km_per_s": 2.9, "median_lifetime_ps": 13, "percent_of_heat_capacity_that_carries_half_the_heat": 1.1}, "heat_carriers_along_the_worst_direction": {"median_speed_km_per_s": 1.8, "median_lifetime_ps": 14, "percent_of_heat_capacity_that_carries_half_the_heat": 0.75}, "frequency_below_which_heat_is_carried_cm-1": {"50%": 92, "90%": 187}, "percent_of_heat_by_frequency_cm-1": {"0 to 50": 14, "50 to 100": 42, "100 to 150": 28, "150 to 200": 7, "200 to 250": 2, "250 to 300": 1, "300 to 350": 3, "over 350": 2}, "percent_of_heat_by_branch": {"1": 18, "2": 28, "3": 40, "4": 3, "5": 1, "6": 1, "7 to 27": 9}, "modes_that_carry_the_most_heat": [{"branch": 3, "at": "q = (1/11, 0, 0)", "equivalent_wavevectors": 6, "frequency_cm-1": 52, "speed_km_per_s": 7.4, "lifetime_ps": 65, "percent_of_heat": 8.4}, {"branch": 3, "at": "q = (1/11, 0, 1/11)", "equivalent_wavevectors": 12, "frequency_cm-1": 59, "speed_km_per_s": 6.7, "lifetime_ps": 21, "percent_of_heat": 3.8}, {"branch": 1, "at": "q = (1/11, 0, 1/11)", "equivalent_wavevectors": 12, "frequency_cm-1": 31, "speed_km_per_s": 3.4, "lifetime_ps": 52, "percent_of_heat": 2.3}, {"branch": 2, "at": "q = (1/11, 0, 1/11)", "equivalent_wavevectors": 12, "frequency_cm-1": 33, "speed_km_per_s": 3.9, "lifetime_ps": 35, "percent_of_heat": 2.1}, {"branch": 3, "at": "q = (2/11, 0, 1/11)", "equivalent_wavevectors": 12, "frequency_cm-1": 105, "speed_km_per_s": 6.7, "lifetime_ps": 15, "percent_of_heat": 2.0}, {"branch": 3, "at": "q = (1/11, 1/11, 0)", "equivalent_wavevectors": 6, "frequency_cm-1": 88, "speed_km_per_s": 7.0, "lifetime_ps": 20, "percent_of_heat": 1.7}, {"branch": 2, "at": "q = (1/11, 1/11, 1/11)", "equivalent_wavevectors": 6, "frequency_cm-1": 48, "speed_km_per_s": 3.6, "lifetime_ps": 77, "percent_of_heat": 1.6}, {"branch": 3, "at": "q = (2/11, 0, 0)", "equivalent_wavevectors": 6, "frequency_cm-1": 102, "speed_km_per_s": 7.0, "lifetime_ps": 21, "percent_of_heat": 1.6}], "heat_capacity_weighted_anharmonic_linewidth_percent_of_frequency": 0.78, "cubic_forces_at_classical_thermal_displacements_percent_of_harmonic": 13, "four_phonon_percent_of_heat_carrying_phonons_scattering": 4, "tunnelling_percent_of_conductivity": 1}, "structure": {"cell": {"a": 5.051, "c": 5.057}, "sites": [["Ca", "1a", 0, 0, 0], ["Mn", "1d", "1/3", "2/3", 0.5], ["Te", "1f", "2/3", "1/3", 0.5], ["O", "6l", 0.0031, 0.3732, 0.7099]], "relaxed_in": "r²SCAN+U (U = 1.7 eV on Mn)", "starting_structure": "a calculated one, made by putting other elements into a structure from the Materials Project or the Crystallography Open Database and relaxing it with the learned potential PET-OMat"}, "ground_state": {"method": "r²SCAN+U", "program": "dft", "energy_above_hull_meV_per_atom": 0, "magnetic_order": "antiferromagnetic"}, "notes_on_the_results": {"notes": ["The forces are those of the antiferromagnetic state that was calculated, at 0 K. Its spins then have less symmetry than the crystal, so the fit averages the force constants over their domains, and misses the harmonic forces by 0.8%. Heat that the spins carry is left out, and so is their scattering of phonons. That scattering would lower the lattice's part, above all where the spins are disordered. In our test at 300 K, MnF₂, MnO and MnTe, and NiO and Fe₂O₃ with a U, came out at 0.7 to 1.4 times their measured conductivities, but Cr₂O₃ at 3.4 times.", "The conductivity would be 4% higher without four-phonon scattering, and unchanged in the relaxation-time approximation.", "Our own correction for the longest sound waves, which phono3py's mesh samples poorly, gives 9% of the conductivity.", "By the fitted force constants, the lowest optical mode at Γ is 190 cm⁻¹, with 41% of its kinetic energy on O, 24% on Ca, 22% on Mn and 13% on Te; and the lowest mode of the waves that double the cell, at A, is 75 cm⁻¹, moving the atoms mostly perpendicular to c, with 48% of its kinetic energy on Te, 33% on O and 20% on Mn. A mode can be low because its atoms are heavy, so these shares needn't show which atom is held most loosely.", "A separate calculation of its harmonic spectrum, by frozen waves, found no imaginary mode at its own wavevectors."]}, "run_times": {"this_property": ["Drawing of randomly displaced supercells: 4 s on 4 vCPUs (AMD EPYC).", "r²SCAN+U single point, 44 runs (spin-polarised): from 28 s (144 atoms, 2 k-points) to 2.8 min (180 atoms, 6 k-points) on 16 vCPUs (AMD EPYC), summing to 42 min.", "PBEsol+U single point, 2 runs (36 atoms, spin-polarised): 20 s (30 k-points) and 34 s (96 k-points) on 16 vCPUs (AMD EPYC).", "PBEsol+U relaxation (36 atoms, 30 k-points, spin-polarised, 6 steps): 31 s on 16 vCPUs (AMD EPYC).", "PBEsol+U single point with band energies, 2 runs (36 atoms, 96 k-points, spin-polarised): 1.7 min (bands at 56 k-points) and 2.4 min (bands at 42 k-points) on 16 vCPUs (AMD EPYC).", "PBEsol+U DFPT permittivity and Born charges with their ground state (36 atoms, 36 k-points, 4×4×4 k-mesh for the field's response in a reduced basis, spin-polarised): 8.8 min on 16 vCPUs (AMD EPYC).", "phono3py and FourPhonon, phonon Boltzmann transport with three-phonon scattering and randomly sampled four-phonon processes, after a fit of force constants to given forces (9 atoms, 1,331 three-phonon q-points): 5.2 min on 16 vCPUs (AMD EPYC).", "Together these used 17 vCPU-hours."]}}